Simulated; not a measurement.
{"formula": "K2NaMnO4", "space_group": "Fddd", "property": "orbital make-up of the electronic states", "method": {"name": "r²SCAN+U (U = 1.7 eV on Mn), with Löwdin's projections of the states", "program": "our DFT code", "known_error": "In our tests on eleven compounds of Cr to Ni, VASP's U, which acts on other orbitals than our DFT code's, gave the d states 1 to 9 points more of the valence edge, in one made the lowest empty state another band's, and moved the d states' centre up by up to 0.4 eV and the anion's p down by up to 0.6 in the five where those were compared, while another choice of orbitals often changes a share by 10 to 60% of itself."}, "notes": ["Our DFT code projects the states on free atoms' orbitals, made orthogonal by Löwdin's method, and our own script averages over energy, so counts and shares are approximate.", "A shell's centre is the mean energy of the middle 80% of its filled states, over all its element's atoms, and its marks are the means around their 10% and 90% points. Its count includes its share of the bonds, so a formally empty shell has one too.", "What a shell has below the lowest energy that is counted, as in the 2s bands of N, O and F, is left out, so its count can be short.", "Energies are from the valence-band top, and states are counted down to −12 eV, or −17 for K 3p. A shell may have gaps between its marks, so its centre is a mean and needn't be a level. Weight in a distant band can pull a mark far out, and the centre too.", "The U lowers the filled states of the shell that it acts on and raises the empty ones, so these figures depend on its size.", "The shares of the highest filled and the lowest empty state are means over any states that are degenerate with them. Those within 0.3 eV can differ, since a flatter band nearby can outweigh that state.", "The rest of the states lies in shells that aren't named, such as most elements' outer s, or in no orbital, as between the atoms. Most metals' empty p shells aren't projected on, so their neighbours' counts and shares take in part of that weight.", "The remaining notes are on the crystal's structure and ground state.", "In our tests on oxides, the gap in r²SCAN with a U missed measured ones by 0.5 eV on average, and was about as often too wide as too narrow.", "r²SCAN+U can choose the wrong magnetic order, or give one to a crystal that really has none."], "caution": "The crystal's structure or ground state is in some doubt; see the notes after the results.", "structure": {"origin_choice": 2, "cell": {"a": 10.355, "b": 11.293, "c": 17.022}, "sites": [["K", "16e", 0.3052, 0.125, 0.125], ["K", "16g", 0.125, 0.125, 0.5148], ["Na", "16g", 0.125, 0.125, 0.283], ["Mn", "16f", 0.125, 0.3819, 0.125], ["O", "32h", 0.0066, 0.03, 0.3811], ["O", "32h", 0.1157, 0.2947, 0.2058]], "relaxed_in": "r²SCAN+U (U = 1.7 eV on Mn)", "starting_structure": "a calculated one from the Materials Project"}, "values": {"filled_shells": {"K 3p": {"electrons_per_atom": 6.0, "centre_eV": -12.83, "lower_mark_eV": -13.1, "upper_mark_eV": -12.6}, "Mn 3d": {"electrons_per_atom": 4.8, "centre_eV": -4.24, "lower_mark_eV": -5.5, "upper_mark_eV": -0.8}, "O 2p": {"electrons_per_atom": 5.0, "centre_eV": -2.72, "lower_mark_eV": -4.5, "upper_mark_eV": -1.0}}, "shares_within_0.3_eV_of_the_valence_band_top_percent": {"O 2p": 62, "Mn 3d": 33, "the rest": 4}, "shares_within_0.3_eV_of_the_conduction_band_bottom_percent": {"Mn 3d": 50, "O 2p": 42, "the rest": 8}, "shares_of_the_highest_filled_state_percent": {"O 2p": 64, "Mn 3d": 32, "the rest": 4}, "shares_of_the_lowest_empty_state_percent": {"Mn 3d": 52, "O 2p": 38, "the rest": 10}}, "ground_state": {"method": "r²SCAN+U", "program": "our DFT code", "energy_above_hull_meV_per_atom": 0, "magnetic_order": "antiferromagnetic", "kind_of_order_is_decided_in_this_method": false}, "notes_on_the_results": {"notes": ["The highest energy at which K 3p holds most of the states is −12.52 eV, and the next band begins 6.95 eV above that.", "The remaining notes are on the crystal's structure and ground state.", "The magnetic order is undecided, since the lowest states are too close to rank with confidence.", "The gap depends on the order: in r²SCAN+U and on the same k-points, another state, with a net moment of 2.0 μB per formula unit, has a gap that is 0.32 eV narrower.", "The electrons with a U may settle in several states, and this is the lowest that a search found in this cell."]}, "run_times": {"this_property": ["Our DFT code, r²SCAN+U single point with density of states (32 atoms, 4×4×4 k-mesh, 8×8×8 k-mesh for the density of states, spin-polarised): 13 min on 16 vCPUs (AMD EPYC)."]}}